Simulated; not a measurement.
{"formula": "ZrVCo", "space_group": "Amm2", "property": "magnetic ground state among collinear orders", "method": {"name": "r²SCAN", "program": "dft", "known_error": "On metals of V to Ni other than oxides and halides in our tests, it told rightly whether a magnet has a net moment or is an antiferromagnet in 82 of 96, made strong magnets' net moments 14% too large on average, and gave moments to 13 of 22 that have no magnetic order. Its competing phases and elements may have used any of our builds. Put on one zero, their energies agreed within 0.13 meV per atom in nine of ten, but about one magnetic run in fifty ended in another state."}, "notes": ["The moments are spins alone, and a site's is that within a sphere whose radius is about 0.4 of its atom's shortest bond.", "A label such as Zr1 counts that element's sites, in the structure's order.", "r²SCAN puts the magnetic metals Cr, Fe and Co too low in energy beside many of their compounds, so one that has been made can seem unstable, most of all where that element is among its competing phases.", "Plain r²SCAN's moments in the antiferromagnetic metals that we tested were about right where the measured ones are large, but 1 to 2 μB too high where those are about 2 μB or less. Plain r²SCAN also gives moments, small or large, to many metals that have no magnetic order."], "caution": "Some of these results are doubtful; see the notes after them.", "structure": {"cell": {"a": 8.353, "b": 5.126, "c": 8.482}, "sites": [["Zr", "4c", 0.1969, 0, 0], ["Zr", "4c", 0.3175, 0, 0.3372], ["V", "2a", 0, 0, 0.496], ["V", "2b", 0.5, 0, 0.8155], ["V", "4d", 0, 0.2475, 0.2515], ["Co", "4c", 0.2522, 0, 0.6684], ["Co", "4e", 0.5, 0.2443, 0.0735]], "relaxed_in": "r²SCAN", "starting_structure": "a calculated one from the Materials Project"}, "values": {"magnetic_order": "antiferromagnetic", "kind_of_order_is_decided_in_this_method": true, "net_moment_μB_per_formula_unit": 0.0, "site_moments_μB": {"Zr1": [0.06, -0.06], "V2": [0.33, -0.33], "Co1": [1.12, -1.12], "Co2": [1.37, -1.37]}, "list_of_orders": [{"order": "the ground state's order (spins opposed in all of the Co1–V2 pairs at 2.41 Å, all of the Co2–V2 pairs at 2.42 Å, none of the Co2–Co2 pairs at 2.49 Å, none of the Co2–V2 pairs at 2.56 Å and all of the Co1–Co1 pairs at 4.20 Å)", "energy_meV_per_magnetic_atom": -14.1}, {"order": "spins opposed in all of the Co1–V2 pairs at 2.41 Å, all of the Co2–V2 pairs at 2.42 Å, none of the Co2–Co2 pairs at 2.49 Å, none of the Co2–V2 pairs at 2.56 Å and none of the Co1–Co1 pairs at 4.20 Å", "energy_meV_per_magnetic_atom": -10.8}, {"order": "spins opposed in all of the Co1–V2 pairs at 2.41 Å, all of the Co2–V2 pairs at 2.42 Å, none of the Co2–Co2 pairs at 2.49 Å, all of the Co2–V2 pairs at 2.56 Å and none of the Co1–Co1 pairs at 4.20 Å (0.2 to 0.6 μB on V)", "energy_meV_per_magnetic_atom": 0}]}, "ground_state": {"method": "r²SCAN", "program": "dft", "energy_above_hull_meV_per_atom": 69}, "notes_on_the_results": {"notes": ["By their coarse meshes of k-points, the list's energies can be several meV off.", "Another structure of this formula, one from the Materials Project in space group Amm2 too but with its atoms arranged differently, lies 7 meV per atom below the crystal.", "Spins are parallel out to 4.14 Å, and opposed in all of the Co1–Co2 pairs at 4.20 Å and in all of the Co1–Co1 pairs at 4.21 Å. The spins form (102) layers 1.8 to 2.0 Å apart, two up and two down.", "This is the lowest state found from 25 collinear starts. The list's distances and energies, per Co, are from rougher runs with fewer k-points, on the structure relaxed from parallel spins. With the two compared states relaxed and with the full k-points, this state lies 15.0 meV per Co below the state that parallel spins led to. Some spins of a parallel start turned over by themselves, so there is no relaxed parallel state to compare with. The list leaves out further states, from +4.1 up."]}}